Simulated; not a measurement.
{"formula": "MnAuSe2", "space_group": "Ibam", "property": "orbital make-up of the electronic states", "method": {"name": "r²SCAN+rVV10, with Löwdin's projections of the states", "program": "our DFT code", "known_error": "In our tests on 61 crystals, our DFT code and VASP agreed within 0.05 eV on a centre and 1 point on a share nine times in ten, but another choice of orbitals often changes a share by 10 to 60% of itself, and typically moves a centre by 0.1 eV, or by 0.3 for an early metal's d and 0.7 for a metal's p."}, "notes": ["Our DFT code projects the states on free atoms' orbitals, made orthogonal by Löwdin's method, and our own script averages over energy, so counts and shares are approximate.", "A shell's centre is the mean energy of the middle 80% of its filled states, over all its element's atoms, and its marks are the means around their 10% and 90% points. Its count includes its share of the bonds, so a formally empty shell has one too.", "Energies are from the Fermi level, and states are counted down to −12 eV, or −17 for Se 4p. A shell may have gaps between its marks, so its centre is a mean and needn't be a level. Weight in a distant band can pull a mark far out, and the centre too.", "Densities of states are of both spins, and are converged to about 5%, except beside narrow peaks and in dips. Those at the Fermi level are averaged over about 0.1 eV, so beside a steep edge they take in its tail.", "The rest of the states lies in shells that aren't named, such as most elements' outer s, or in no orbital, as between the atoms. Most metals' empty p shells aren't projected on, so their neighbours' counts and shares take in part of that weight.", "These states are calculated without spin–orbit coupling, which would split Au 5d and Se 4p.", "The remaining notes are on the crystal's structure and ground state.", "Without a U, r²SCAN+rVV10 can turn an insulating sulfide or selenide with moments into a metal, as r²SCAN did GaV₄S₈ in our tests, though most such metals had no gap in HSE06 either.", "r²SCAN+rVV10 can give a metal moments that are too large, or that the real one lacks, and can choose the wrong order."], "structure": {"cell": {"a": 5.317, "b": 11.344, "c": 6.151}, "sites": [["Mn", "4a", 0, 0, 0.25], ["Au", "4d", 0.5, 0, 0], ["Se", "8j", 0.1606, 0.1473, 0]], "relaxed_in": "r²SCAN+rVV10", "starting_structure": "a calculated one from the Alexandria database"}, "values": {"filled_shells": {"Mn 3d": {"electrons_per_atom": 5.4, "centre_eV": -2.85, "lower_mark_eV": -4.5, "upper_mark_eV": -1.0}, "Au 5d": {"electrons_per_atom": 9.6, "centre_eV": -3.83, "lower_mark_eV": -5.3, "upper_mark_eV": -2.1}, "Se 4p": {"electrons_per_atom": 4.5, "centre_eV": -2.96, "lower_mark_eV": -5.5, "upper_mark_eV": -0.9}}, "states_at_the_fermi_level_per_eV_per_atom": 0.08, "mean_states_per_eV_per_atom_in_ranges_from_the_fermi_level": {"−1.5 to 0 eV": 0.61, "−0.3 to 0 eV": 0.21, "0 to 0.3 eV": 0.078, "0 to 1.5 eV": 0.17}, "shares_at_the_fermi_level_percent": {"Se 4p": 41, "Mn 3d": 26, "Au 5d": 15, "the rest": 18}, "states_at_the_fermi_level_per_eV_per_atom_of_its_element": {"Mn 3d": 0.082, "Au 5d": 0.049, "Se 4p": 0.065}}, "ground_state": {"method": "r²SCAN+rVV10", "program": "our DFT code", "energy_above_hull_meV_per_atom": 79, "magnetic_order": "antiferromagnetic"}, "notes_on_the_results": {"notes": ["Within 1.5 eV of the Fermi level the density of states, per eV and atom and averaged over about 0.1 eV, is highest (0.97) at −0.70 eV. Unaveraged, it is under 0.002, as in a gap or a very light band, from about +1.16 to +1.56 eV.", "The remaining notes are on the crystal's structure and ground state.", "The crystal's relaxation began in space group C2/c with 8 atoms in the primitive cell, and ended within 0.03 Å of the higher symmetry of space group Ibam."]}, "run_times": {"this_property": ["Our DFT code, r²SCAN+rVV10 single point with density of states (16 atoms, 126 k-points, 858-point k-mesh for the density of states, spin-polarised): 1.9 min on 16 vCPUs (AMD EPYC)."]}}